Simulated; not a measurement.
{"formula": "LaGaSb2", "space_group": "C222_1", "property": "relaxed structure and formation energy", "method": {"name": "r²SCAN+rVV10", "program": "dft", "known_error": "On compounds with a large volume per atom in our tests, it missed measured formation enthalpies by 0.06 eV per atom and volumes by 1.7% on average. Its competing phases and elements may have used any of our builds. Put on one zero, their energies agreed within 0.13 meV per atom in nine of ten, but about one magnetic run in fifty ended in another state."}, "notes": ["A learned potential took the relaxation's first steps, and DFT finished it. No distortion of lower symmetry was looked for, except any that an order of spins or orbitals brings, so the crystal may be unstable against one.", "The values with spin–orbit coupling rest on a further run, with no atom moved. All the others leave it out.", "The hull is built from a list of measured and predicted phases of these elements, in the same method. Most of those were relaxed by a learned potential and then loosely by DFT, which in a few left the potential's cell as it was.", "The states at the Fermi level are averaged over about 0.1 eV.", "A label such as Sb1 counts that element's sites, in the structure's order.", "The formation energy is relative to double hcp La, α-Ga and rhombohedral Sb.", "The relaxed crystal is itself among the listed phases, one from the Materials Project."], "values": {"formation_energy_eV_per_atom": -0.828, "energy_above_hull_meV_per_atom": 35, "cohesive_energy_eV_per_atom": 4.04, "band_gap_eV": 0.0, "states_at_fermi_level_per_eV_per_atom": 0.22, "unenhanced_sommerfeld_coefficient_mJ_per_K2_per_mol_of_atoms": 0.53, "density_g_per_cm3": 6.82, "volume_Å3_per_atom": 27.54, "magnetic_order": "none", "formation_energy_with_spin_orbit_eV_per_atom": -0.831, "band_gap_with_spin_orbit_eV": 0.0, "states_at_fermi_level_with_spin_orbit_per_eV_per_atom": 0.22, "dimensions_of_bonding": 3, "is_polar": false, "nearest_neighbours_Å": {"Ga–Ga": 2.55, "Ga–Sb": 2.75, "Sb–Sb": 3.09, "La–Sb": 3.3}, "neighbours": {"La": "8 Sb (4 at 3.30, 2 at 3.40 and 2 at 3.41 Å) and 2 Ga at 3.40 Å", "Ga": "2 Ga at 2.55 Å, 2 Sb at 2.75 Å and 2 La at 3.40 Å", "Sb1": "2 Ga at 2.75 Å (86° apart) and 4 La at 3.30 Å", "Sb2": "4 Sb at 3.09 Å and 4 La (2 at 3.40 and 2 at 3.41 Å)"}, "lowest_mixture_of_other_formulas": [{"formula": "GaSb", "space_group": "F-43m", "share_of_atoms": 0.5, "formation_energy_eV_per_atom": -0.206, "structure_is_from": "the Materials Project"}, {"formula": "LaSb", "space_group": "Fm-3m", "share_of_atoms": 0.5, "formation_energy_eV_per_atom": -1.52, "structure_is_from": "the Materials Project"}], "energy_above_that_mixture_meV_per_atom": 35}, "structure": {"cell": {"a": 4.353, "b": 23.051, "c": 4.392}, "sites": [["La", "4b", 0, 0.1368, 0.25], ["Ga", "4a", 0.1496, 0, 0], ["Sb", "4b", 0, 0.413, 0.25], ["Sb", "4b", 0, 0.7504, 0.25]], "relaxed_in": "r²SCAN+rVV10", "before_relaxation": {"source": "a calculated one from the Materials Project", "space_group": "C222_1", "cell": {"a": 4.413, "b": 23.121, "c": 4.425}, "sites": [["La", "4b", 0, 0.1376, 0.25], ["Ga", "4a", 0.1595, 0, 0], ["Sb", "4b", 0, 0.4103, 0.25], ["Sb", "4b", 0, 0.7503, 0.25]]}}, "notes_on_the_results": {"notes": ["Another structure of this formula, one built by analogy with a form of LaGaBi₂, in space group P6/mmm, lies 2 meV per atom above the crystal, which counts as a tie, and has nearly the same volume.", "No moments survive from a start with parallel spins.", "It has no gap, as the valence and conduction bands overlap, by at least 0.45 eV.", "With spin–orbit coupling it has no gap, as the valence and conduction bands overlap by at least 0.40 eV. Without it there is none, as they overlap by at least 0.45 eV. The two overlaps come from different k-points, so a change in them needn't all be the coupling's."]}, "run_times": {"relaxation_and_ground_state": ["The learned potential PET-MAD, first guess at the structure, which DFT may not use (8 atoms): 15 s on 4 vCPUs (AMD EPYC).", "r²SCAN+rVV10 single point, 4 runs (8 atoms): from 8 s (48 k-points, spin-polarised) to 37 s (480 k-points) on 4 vCPUs, summing to 76 s.", "r²SCAN+rVV10 relaxation (8 atoms, 243 k-points, 5 steps): 17 s on 16 vCPUs (AMD EPYC).", "r²SCAN+rVV10 relaxation (8 atoms, 480 k-points, 5 steps): 55 s on 4 vCPUs (Intel Xeon 6975P-C).", "r²SCAN+rVV10 single point with band energies, 4 runs (8 atoms, 243 k-points): from 19 s (bands at 17 k-points) to 73 s (bands at 610 k-points) on 4 vCPUs, summing to 2.9 min.", "r²SCAN+rVV10 single point with density of states (8 atoms, 100 k-points, 800-point k-mesh for the density of states): 47 s on 4 vCPUs (Intel Xeon Platinum 8488C).", "r²SCAN+rVV10+SOC single point with density of states (8 atoms, 100 k-points, 800-point k-mesh for the density of states): 2.8 min on 4 vCPUs (Intel Xeon Platinum 8488C).", "r²SCAN+rVV10+SOC single point with band energies (8 atoms, 100 k-points, bands at 14 k-points): 56 s on 4 vCPUs (AMD EPYC).", "Together these used 44 vCPU-minutes."]}}